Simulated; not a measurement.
{"formula": "CoIrCuSi", "space_group": "F-43m", "property": "magnetic ground state among collinear orders", "method": {"name": "r²SCAN", "program": "dft", "known_error": "On metals of V to Ni other than oxides and halides in our tests, it told rightly whether a magnet has a net moment or is an antiferromagnet in 82 of 96, made strong magnets' net moments 14% too large on average, and gave moments to 13 of 22 that have no magnetic order. Its competing phases and elements may have used any of our builds. Put on one zero, their energies agreed within 0.13 meV per atom in nine of ten, but about one magnetic run in fifty ended in another state."}, "notes": ["The moments are spins alone, and a site's is that within a sphere whose radius is about 0.4 of its atom's shortest bond.", "The values with spin–orbit coupling rest on a further run, with no atom moved and the spins started along c. All the others leave it out.", "r²SCAN puts the magnetic metals Cr, Fe and Co too low in energy beside many of their compounds, so one that has been made can seem unstable, most of all where that element is among its competing phases.", "Plain r²SCAN's moments in the antiferromagnetic metals that we tested were about right where the measured ones are large, but 1 to 2 μB too high where those are about 2 μB or less. Plain r²SCAN also gives moments, small or large, to many metals that have no magnetic order."], "caution": "Some of these results are doubtful; see the notes after them.", "values": {"magnetic_order": "antiferromagnetic", "kind_of_order_is_decided_in_this_method": true, "net_moment_μB_per_formula_unit": 0.0, "site_moments_μB": {"Co": [1.32, -1.32], "Cu": [0.05, -0.05]}, "with_spin_orbit": {"sizes_of_spin_moments_μB": {"Co": 1.3}}, "without_it_on_the_same_k_points": {"sizes_of_spin_moments_μB": {"Co": 1.31}}, "list_of_orders": [{"order": "the ground state's order (spins opposed in half of the Co–Co pairs at 4.06 Å and all at 5.75 Å)", "energy_meV_per_magnetic_atom": -102}, {"order": "spins opposed in 2/3 of the Co–Co pairs at 4.06 Å and 1/3 at 5.75 Å", "energy_meV_per_magnetic_atom": -31}, {"order": "parallel spins (1.0 μB on Co)", "energy_meV_per_magnetic_atom": 0}, {"order": "spins opposed in 2/3 of the Co–Co pairs at 4.06 Å and none at 5.75 Å", "energy_meV_per_magnetic_atom": 2.4}]}, "structure": {"cell": {"a": 5.76}, "sites": [["Co", "4a", 0, 0, 0], ["Ir", "4b", 0.5, 0.5, 0.5], ["Cu", "4c", 0.25, 0.25, 0.25], ["Si", "4d", 0.75, 0.75, 0.75]], "relaxed_in": "r²SCAN", "starting_structure": "a calculated one from the Open Quantum Materials Database"}, "ground_state": {"method": "r²SCAN", "program": "dft", "energy_above_hull_meV_per_atom": 89}, "notes_on_the_results": {"notes": ["By their coarse meshes of k-points, the list's energies can be several meV off.", "Spins are opposed in half of the Co–Co pairs at 4.07 Å and in all at 5.76 Å. The spins form alternating (111) layers, 3.3 Å apart.", "This is the lowest state found from five collinear starts. The list's distances and energies, per Co, are from rougher runs with fewer k-points, on the structure relaxed from parallel spins. With the two compared states relaxed and with the full k-points, this state lies 104 meV per Co below parallel spins. The list leaves out the state without moments, which lies at +50."]}}